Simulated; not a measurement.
{"formula": "EuSn3", "space_group": "Pm-3m", "property": "surface energy and work function", "of": {"face": "(1 0 0)", "termination": "half a plane of EuSn, with 2 Sn at 2.38 Å beneath it as cut"}, "method": {"name": "r²SCAN on a slab", "program": "dft", "known_error": "In our r²SCAN tests on four faces of Fe and Ni, work functions were 0.25 to 1.0 eV too low, and Fe's mean surface energy matched measurement; other magnets' are untested."}, "notes": ["The slab was started in the crystal's magnetic order, and no other was tried at the face.", "The surface stress is rough: in our test on one face of a metal, it went from 0.8 to 1.9 N/m with the mesh and the thickness.", "The moments are sizes, for each element's outermost atoms, however deep those lie. Each is within a sphere whose radius is about 0.4 of its atom's shortest bond, so a change in that bond at the face changes the value by that alone.", "The cut leaves half of one plane on each side, and a face that ends in a whole plane can have very different values.", "The cut breaks 26.5 Eu–Sn (3.36 Å) and 17.7 Sn–Sn (3.36 Å) bonds per nm², for the two new faces together.", "The slab is bare and stoichiometric. A learned potential (PET-OMat) chose its cut and starting positions, from which r²SCAN relaxed it. A reconstruction may have been missed, and no other thickness was tried.", "The values leave out spin–orbit coupling.", "The remaining notes are on the crystal's structure and ground state.", "r²SCAN puts Eu's filled 4f levels too high, which narrows the gap of a compound of divalent Eu or closes it, and its volume can be 5% too small.", "r²SCAN can choose the wrong magnetic order in a metal."], "caution": "The crystal's structure or ground state is in some doubt; see the notes after the results.", "structure": {"cell": {"a": 4.756}, "sites": [["Eu", "1a", 0, 0, 0], ["Sn", "3c", 0, 0.5, 0.5]], "relaxed_in": "r²SCAN", "starting_structure": "a calculated one from the Materials Project", "slab": {"atoms": 32, "thickness_A": 19.0, "surface_cell": {"a": 6.73, "b": 6.73, "gamma": 90.0}}}, "values": {"surface_energy_J_per_m2": 0.79, "work_function_eV": 2.72, "tensile_surface_stress_averaged_over_directions_N_per_m": 0.5, "outer_atoms_move_out_from_slab_middle_A": {"Eu": -0.29, "Sn": -0.37}, "moment_within_spheres_of_topmost_atoms_μB": {"Eu": 6.94}, "their_moment_within_spheres_in_the_crystal_μB": {"Eu": 6.83}}, "ground_state": {"method": "r²SCAN", "program": "dft", "energy_above_hull_meV_per_atom": 0, "magnetic_order": "antiferromagnetic"}, "notes_on_the_results": {"notes": ["Another cut of this face gives 0.66 J/m², as the mean of its two sides.", "The remaining notes are on the crystal's structure and ground state.", "Learned potentials relaxed some other structures of this formula and put them higher, and DFT didn't calculate them, so one may still be lower."]}, "run_times": {"this_property": ["The learned potential PET-OMat, first guess at the structure, which DFT may not use (8 atoms): 9 s on 4 vCPUs (Intel Xeon).", "The learned potential PET-OMat, screening and relaxations of candidate slabs, 3 runs (at most 96 atoms): from 29 s (1 face) to 73 s (9 faces) on 16 vCPUs (AMD EPYC), summing to 2.2 min.", "r²SCAN relaxation in a fixed cell, 5 runs (spin-polarised, cell with vacuum): from 55 s (32 atoms, 24 k-points, 5 steps) to 3.1 min (32 atoms, 36 k-points, 6 steps) on 16 vCPUs, summing to 8.8 min.", "r²SCAN single point, 9 runs (spin-polarised): from 28 s (8 atoms, 1,008 k-points) to 2.9 min (32 atoms, 54 k-points, cell with vacuum) on 16 vCPUs, summing to 11 min.", "Together these used 5.8 vCPU-hours.", "These runs were for 5 cuts of its faces together."]}}